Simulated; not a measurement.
{"formula": "MgH2F6", "space_group": "C2/c", "property": "spin–orbit splittings at the band edges", "method": {"name": "r²SCAN with spin–orbit coupling", "program": "dft", "known_error": "In our tests on 11 semiconductors with no atom heavier than tellurium, r²SCAN's split-off energies were typically 5% under the measured ones (in Carrier and Wei, arXiv:cond-mat/0403409), while its gaps are usually too narrow, and its spin splittings have had only one test against measurement (Sakano et al., arXiv:1205.3005)."}, "notes": ["The bands, and so the gap, were made self-consistent with spin–orbit coupling, with no atom moved.", "The crystal has an inversion, which with time reversal keeps every level twofold, so no band's spins are split.", "Coordinates of k are in the reciprocal axes of the conventional cell.", "The remaining notes are on the crystal's structure and ground state.", "The gap of a halide in r²SCAN is typically 25 to 35% too narrow, by our tests."], "structure": {"cell": {"a": 8.209, "b": 8.605, "c": 5.611, "beta": 107.14}, "sites": [["Mg", "4e", 0, 0.0816, 0.25], ["H", "8f", 0.2389, 0.1864, 0.718], ["F", "8f", 0.0729, 0.4563, 0.5581], ["F", "8f", 0.1212, 0.0839, 0.616], ["F", "8f", 0.1727, 0.2304, 0.2064]], "relaxed_in": "r²SCAN", "starting_structure": "a calculated one from the Alexandria database"}, "values": {"r²SCAN_gap_without_the_coupling_eV": 4.53, "r²SCAN_gap_with_the_coupling_eV": 4.52, "valence_top_at": "Γ", "conduction_bottom_at": "zone-boundary point k = (0.5, 0.5, 0)", "valence_spin_splitting_meV": 0, "valence_spin_splitting_coefficient_α_eV_Å": 0, "conduction_spin_splitting_meV": 0, "conduction_spin_splitting_coefficient_α_eV_Å": 0}, "ground_state": {"method": "r²SCAN", "program": "dft", "energy_above_hull_meV_per_atom": 16, "magnetic_order": "none"}, "notes_on_the_results": {"notes": ["Without the coupling, neither edge is a threefold level that lies clear of the other bands, so no split-off energy is given."]}, "run_times": {"this_property": ["r²SCAN+SOC single point with band energies (18 atoms, 48 k-points, with a search for the band edges over many further k-points): 12 s on 16 vCPUs (AMD EPYC)."]}}